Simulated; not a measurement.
{"formula": "InGaSnO5", "space_group": "P2/m", "property": "band gap", "method": {"name": "HSE06, without phonons or spin–orbit coupling, but for the values that name the coupling", "program": "dft", "known_error": "In our tests on 31 oxides and halides of Zn, Cd, Ga, In, Ge, Sn or Sb, HSE06's gap was nearly always narrower than the measured one, by 0.55 eV on average."}, "notes": ["The change that spin–orbit coupling makes to the gap is from HSE06 made self-consistent with it.", "Coordinates of k are in the reciprocal axes of the conventional cell."], "structure": {"cell": {"a": 10.911, "b": 3.216, "c": 11.845, "beta": 99.16}, "sites": [["In", "2m", 0.3819, 0, 0.3299], ["In", "2n", 0.3031, 0.5, 0.0766], ["Ga", "2m", 0.4008, 0, 0.8483], ["Ga", "2n", 0.0853, 0.5, 0.2645], ["Sn", "1a", 0, 0, 0], ["Sn", "1c", 0, 0, 0.5], ["Sn", "2n", 0.3095, 0.5, 0.5926], ["O", "2m", 0.0482, 0, 0.334], ["O", "2m", 0.1852, 0, 0.0271], ["O", "2m", 0.3012, 0, 0.706], ["O", "2m", 0.3091, 0, 0.4845], ["O", "2m", 0.4273, 0, 0.1503], ["O", "2n", 0.0035, 0.5, 0.1156], ["O", "2n", 0.1156, 0.5, 0.548], ["O", "2n", 0.2538, 0.5, 0.2567], ["O", "2n", 0.3721, 0.5, 0.9164], ["O", "2n", 0.4953, 0.5, 0.636]], "relaxed_in": "r²SCAN", "starting_structure": "a calculated one from the Materials Project"}, "values": {"band_gap_eV": 3.26, "gap_type": "direct", "valence_top_at": "Γ", "conduction_bottom_at": "Γ", "least_direct_gap_eV": 3.26, "band_gap_with_spin_orbit_eV": 3.26, "least_direct_gap_with_spin_orbit_eV": 3.26}, "ground_state": {"method": "r²SCAN", "program": "dft", "energy_above_hull_meV_per_atom": 15, "band_gap_eV": 2.21, "band_gap_with_spin_orbit_eV": 2.21, "magnetic_order": "none"}, "notes_on_the_results": {"notes": ["The valence bands are as high at the zone-boundary point k = (0.5, 0, 0), to within 0.01 eV."]}, "run_times": {"this_property": ["HSE06 single point with band energies, 2 runs (32 atoms): 33 s (15 k-points, bands at 1 k-point) and 60 s (24 k-points, bands at 2 k-points) on 16 vCPUs (AMD EPYC).", "HSE06+SOC single point with band energies (32 atoms, 15 k-points, bands at 1 k-point): 8.8 min on 8 vCPUs (AMD EPYC).", "Together these used 95 vCPU-minutes."]}}